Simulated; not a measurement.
{"material": "P4₂/mnm TaO₂(100) on Fm-3m Pd(111)", "family": "joints between two conductors", "design": {"substrate": "Pd", "film": "TaO2", "fit": 1}, "method": "One abrupt interface between two stoichiometric slabs in vacuum, at 0 K, with the film strained to the substrate. Each crystal was relaxed beforehand in r²SCAN+rVV10 in VASP. The learned potential PET-MAD ranked its faces and endings, and with D3 chose the arrangement, and but for a ferromagnet set the film's thinning and inner displacements and each slab's far face, which DFT holds as they are. r²SCAN+rVV10 in our DFT code (PAW, 480 eV, dipole correction) relaxed up to 6 Å on each side of the interface, and the same atoms of each slab alone, for up to three pairs of endings. The values are those of the pair with the highest work of separation less what its two cuts cost in the potential.", "check_against_measurements": {"summary": "The works were compared with published values for 30 pairs. The 6 pairs of solid elements, whose values rest on estimated surface energies, were 0.27 J/m² off (root mean square), but the 24 of a metal on a carbide, nitride or boride, mostly measured as liquid drops and then raised by 28% (the median by which the solid metals' calculated surface energies exceed their liquids' measured surface tensions), were 1.3 J/m² too high on average, and their differences hardly beat predicting none (1.15 against 1.26 J/m²). The work functions of 41 faces, nearly all of elements, were 0.31 eV off, and 0.11 eV too low on average. Works between other compounds, and the distance, are unchecked. About a fifth of the library was added after this comparison: most of its magnets, ordered alloys and semimetals, every crystal of over 24 atoms, and those with Pr, Nd or a noble gas.", "properties": {"work of separation": {"bar": "missed, with an error in a change of 1.18 J/m², against a bar of 0.45 and 1.44 for predicting no change", "least_change_taken_as_resolved": "1.45 J/m²"}, "contact potential": {"bar": "missed, with an error in a change of 0.41 eV, against a bar of 0.30 and 0.82 for predicting no change", "least_change_taken_as_resolved": "0.45 eV"}}}, "warnings": ["Nothing tests whether the two crystals would react, or whether this interface could be grown. Other faces, endings or oxygen contents can give very different values."], "caution": "Some of these results are doubtful; see the notes after them.", "substrate": {"formula": "Pd", "space_group": "Fm-3m", "lattice_lengths_A": [3.897, 3.897, 3.897], "face": "(111)", "cells_in_the_ending": 1, "outer_planes_before_relaxing": "Pd, Pd at 2.3 Å", "bare_work_function_eV": 5.33}, "film": {"formula": "TaO2", "space_group": "P4_2/mnm", "lattice_lengths_A": [4.948, 4.948, 2.853], "face": "(100)", "cells_in_the_ending": 1, "outer_planes_before_relaxing": "O, Ta at 1.1 Å, O at 2.1 Å, O at 2.5 Å", "bare_work_function_eV": 4.87}, "fit": "2 cells of TaO₂(100) on 4 of Pd(111), with [01-1] along [10-1], in 26.3 Å² and 54 atoms; the film is strained by −3.4% and −3.5% in the plane and +4.0% along its normal", "values": {"work_of_separation_J_per_m2": 2.06, "shortest_distance_across_A": 2.45, "contact_potential_eV": -0.47}, "standard_errors": {}, "definitions": {"work_of_separation_J_per_m2": "The energy to part the interface into two relaxed slabs, with the film still strained.", "shortest_distance_across_A": "The shortest distance between an atom of the substrate and one of the film.", "contact_potential_eV": "The film's work function less the substrate's, on the bare faces that join."}, "search": ["the learned potential PET-MAD, with D3's dispersion, relaxed 32 placings, and has a work of separation of 2.04 J/m² for this one", "TaO₂ ends, before relaxing and in one cell of its face, in O, Ta at 1.1 Å, O at 2.1 Å, O at 2.5 Å"], "other_endings": [], "bonding": "shortest distance across 2.45 Å (O–Pd, the film's atom first); contacts within 1.17 times their covalent radii and 0.7 Å of both atoms' shortest: Ta–Pd 22.8 per nm² at 2.63–2.79 Å", "structure": {"cell_A": [[5.512, 0.0, 0.0], [-2.756, 4.773, 0.0], [0.0, 0.0, 38.4]], "symbols": "Pd Pd Pd Pd Pd Pd Pd Pd Pd Pd Pd Pd Pd Pd Pd Pd Pd Pd Pd Pd Pd Pd Pd Pd O Ta O O Ta O O Ta O O Ta O O Ta O O Ta O O Ta O O Ta O O Ta O O Ta O", "substrate_atoms": 24, "positions_from_the_learned_potential_A": [[1.38, 0.8, 6.73], [0.0, 1.59, 8.98], [-1.38, 2.39, 11.21], [1.39, 0.8, 13.44], [0.02, 1.6, 15.67], [0.05, 0.05, 17.87], [0.0, 3.18, 6.73], [-1.38, 3.97, 8.98], [2.76, 4.77, 11.21], [0.01, 3.18, 13.44], [-1.36, 3.99, 15.67], [-1.33, 2.43, 17.87], [4.14, 0.8, 6.73], [2.76, 1.59, 8.98], [1.38, 2.39, 11.21], [4.14, 0.8, 13.44], [2.75, 1.6, 15.69], [2.75, 0.06, 18.05], [2.76, 3.18, 6.73], [1.38, 3.97, 8.98], [0.0, 4.77, 11.21], [2.76, 3.18, 13.44], [1.37, 3.99, 15.69], [1.37, 2.45, 18.05], [3.18, 0.48, 31.67], [1.52, 4.29, 30.39], [-2.14, 3.77, 29.74], [0.47, 3.69, 28.93], [-1.29, 4.27, 27.95], [3.86, 2.46, 27.01], [2.51, 0.09, 26.41], [1.46, 4.26, 25.4], [3.2, 3.67, 24.51], [0.36, 3.62, 23.88], [-1.31, 4.25, 22.83], [3.8, 2.43, 22.13], [2.56, 0.11, 21.31], [1.42, 4.22, 20.19], [3.27, 3.7, 20.02], [1.8, 2.87, 31.67], [2.89, 1.91, 30.39], [-0.77, 1.38, 29.74], [1.85, 1.3, 28.93], [0.09, 1.88, 27.95], [5.24, 0.08, 27.01], [1.14, 2.48, 26.41], [2.84, 1.87, 25.4], [4.57, 1.28, 24.51], [1.74, 1.24, 23.87], [0.07, 1.86, 22.83], [5.18, 0.04, 22.13], [1.18, 2.5, 21.31], [2.8, 1.83, 20.19], [4.64, 1.32, 20.02]], "relaxed_positions_A": [[1.38, 0.8, 6.73], [0.0, 1.59, 8.98], [-1.38, 2.39, 11.21], [1.38, 0.8, 13.46], [0.02, 1.6, 15.68], [0.03, 0.0, 17.9], [0.0, 3.18, 6.73], [-1.38, 3.97, 8.98], [2.76, 4.77, 11.21], [-0.0, 3.19, 13.46], [-1.36, 3.98, 15.68], [-1.35, 2.39, 17.9], [4.14, 0.8, 6.73], [2.76, 1.59, 8.98], [1.38, 2.39, 11.21], [4.13, 0.8, 13.44], [2.75, 1.6, 15.7], [2.75, 0.05, 18.08], [2.76, 3.18, 6.73], [1.38, 3.97, 8.98], [0.0, 4.77, 11.21], [2.75, 3.19, 13.44], [1.37, 3.99, 15.7], [1.37, 2.44, 18.08], [3.16, 0.49, 31.74], [1.5, 4.3, 30.46], [-2.16, 3.78, 29.81], [0.45, 3.7, 29.01], [-1.31, 4.27, 28.02], [3.85, 2.47, 27.09], [2.5, 0.1, 26.49], [1.44, 4.27, 25.48], [3.18, 3.68, 24.56], [0.36, 3.64, 23.92], [-1.32, 4.26, 22.91], [3.84, 2.47, 22.16], [2.56, 0.13, 21.37], [1.38, 4.22, 20.23], [3.21, 3.7, 20.06], [1.78, 2.88, 31.74], [2.88, 1.91, 30.46], [-0.78, 1.39, 29.81], [1.83, 1.31, 29.01], [0.07, 1.89, 28.02], [5.22, 0.09, 27.09], [1.12, 2.49, 26.49], [2.82, 1.88, 25.48], [4.56, 1.29, 24.56], [1.74, 1.26, 23.92], [0.05, 1.88, 22.91], [5.22, 0.09, 22.16], [1.18, 2.52, 21.37], [2.76, 1.83, 20.23], [4.59, 1.32, 20.06]], "largest_force_eV_per_A": 0.017}, "notes_on_the_results": {"known_limit": "A slab of a rutile whose metal atoms tend to pair can relax into the paired form, as MoO₂'s did throughout in one case, and the output doesn't test for that."}, "run_times": ["structure search with the learned potential PET-MAD and D3 (54 atoms): 142 s on 16 vCPUs (AMD EPYC).", "r²SCAN+rVV10 relaxation of a slab in our DFT code, 3 runs (24 to 54 atoms): 33 to 112 s each on 16 vCPUs (AMD EPYC).", "r²SCAN+rVV10 single point of a slab in our DFT code, 3 runs (24 to 54 atoms): 20 to 209 s each on 16 vCPUs (AMD EPYC, Intel Xeon)."]}